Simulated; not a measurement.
{"formula": "Sn2O(SO4)", "space_group": "P-42_1c", "property": "point defect", "of": {"defect": "La on Sn's site", "site": ["Sn", "8e", 0.005, 0.1618, 0.1337]}, "method": {"name": "r²SCAN supercell at one k-point, searched from several starting structures in PBEsol, corrected for its size, and set against HSE06's band edges", "program": "VASP 6.6.1, with our DFT code for the band edges and the permittivity, and pydefect 0.10.1 for the correction"}, "notes": ["Where La has a partly filled d or f shell, its levels are less sure, since r²SCAN misplaces such a shell.", "The remaining notes are on the crystal's structure and ground state.", "The gap in r²SCAN is typically 20 to 30% too narrow, by our tests."], "caution": "Some of these results are doubtful; see the notes after them.", "values": {"host_band_gap_eV": 4.59, "stable_charges": [1, 0], "further_charges_may_be_stable": true, "transition_levels": [{"charges": "+1/0", "above_valence_band_eV": null, "below_conduction_band_eV": null}], "formation_energy_with_fermi_level_at_valence_band_top_eV": {"+1": -0.49, "0": null}, "formation_energy_with_fermi_level_in_mid_gap_eV": 1.8, "growth_for_these_energies": {"favours_the_defect": "most", "chemical_potentials_from_elements_at_0_K_eV": {"La": -9.56, "Sn": -2.16}, "in_equilibrium_with": ["the phases into which the crystal would decompose, in its place", "elemental S", "solid SnO₂ from the Materials Project", "solid Sn(SO₄)₂ from the Materials Project", "solid La₂(SO₄)₃ (structure by analogy)"]}, "unpaired_electrons": {"+1": 0, "0": 1}}, "structure": {"cell": {"a": 10.979, "c": 8.974}, "sites": [["Sn", "8e", 0.005, 0.1618, 0.1337], ["Sn", "8e", 0.0154, 0.2896, 0.757], ["S", "8e", 0.2072, 0.7925, 0.5078], ["O", "8e", 0.0169, 0.1266, 0.8881], ["O", "8e", 0.102, 0.8322, 0.5989], ["O", "8e", 0.1521, 0.321, 0.438], ["O", "8e", 0.1583, 0.7151, 0.0055], ["O", "8e", 0.1653, 0.1871, 0.65]], "relaxed_in": "r²SCAN", "starting_structure": "a calculated one from the Materials Project"}, "ground_state": {"method": "r²SCAN", "program": "our DFT code", "energy_above_hull_meV_per_atom": 164, "magnetic_order": "none"}, "notes_on_the_results": {"notes": ["Charges from +1 to −1 were calculated, in a supercell of 128 atoms whose images lie 14.2 Å apart. There, at one mean-value k-point, away from Γ, VASP relaxed 13 defect structures with PBEsol, and then, with r²SCAN, the best at each charge that the defect held. A relaxation stops, often at its first step in the second functional, once it is predicted to gain under 4 meV more in the first or 8 meV in the second, and that gain is counted. One that runs out of steps may have up to 50 meV left. The size correction (after Kumagai and Oba) uses a static permittivity of 15.7 to 17.3 by axis. Of two sites it is on the one that is lowest at a charge of +1, by 0.31 eV in PBEsol. Its other charges were started only there, and on another site its levels may differ.", "Aligned by the mean electrostatic potential, HSE06's valence-band top lies 0.38 eV below r²SCAN's, and its conduction-band bottom 0.27 eV above r²SCAN's, whose gap is 3.94 eV with the supercell's settings. These values leave out spin–orbit coupling, which narrows the ground state's gap by 0.02 eV. Unless it is said below, a deep level stays put while those edges move, so its depth changes by that edge's shift.", "The charges' crossing (+1/−1) lies 3.67 eV above the valence-band top.", "At a charge of +1, it has 9 O at 2.40 to 2.80 Å, where Sn had 5 O at 2.16 to 2.87 Å, and lies 0.3 Å off the site, and 4 O atoms have moved 0.6 to 0.7 Å towards the defect's site. At a charge of −1, it has 9 O at 2.45 to 2.82 Å, where Sn had 4 O at 2.16 to 2.52 Å, and lies 0.4 Å off the site, and one Sn atom has moved 1.5 Å off its site. At a charge of 0 the defect has the localised electron. 99% of its orbital is on one La. The La's 9 bonds to O, of 2.40 to 2.80 Å, lengthen by between 0.08 and 0.29 Å. The La moves 0.24 Å relative to those neighbours.", "These energies put the crystal 164 meV per atom above its competing phases of other formulas, so it is taken as level with them, which narrows the chemical potentials' range or fixes them.", "The following capture's numbers are only for information, and aren't settled, since the energy of one of its two charges isn't. At a charge of 0 the defect can capture a hole from the valence-band top, which frees 3.23 eV. The atoms then move, by 5.5 amu^½ Å in mass-weighted distance, and give 1.31 eV to phonons, so the emission peaks at 1.91 eV. Of that relaxation, 0.35 eV is the correction for the cell's size, mostly for the ions' polarisation beyond it. The motion and its forces are only those within the cell. By the forces that set off that motion, the phonons' mean energy is 50 meV, and so the Huang–Rhys factor is 26. That makes the band 0.60 eV wide at half its height in the cold, and 0.70 eV at 300 K. The two states' parabolas cross 0.70 eV up, which is the classical barrier to capture without light. Any error in HSE06's gap passes into these energies.", "At a charge of 0 the electron settles on La, whose empty 4f levels r²SCAN puts too low, so that charge's energy and levels aren't settled. Whether a charge more negative than 0 is stable isn't known, since that turns on an energy that this method can't give.", "These numbers aren't settled, and are only for information. With the Fermi level at the valence-band top, the formation energy came out at 2.73 eV at a charge of 0 and 6.85 eV at −1. A localised carrier's energy is from an orbital of the distorted cell without it, and moves with its band edge from r²SCAN to HSE06. Counted from the valence-band top, the runs put the level (+1/0) at 3.23 eV and the level (0/−1) at 4.11 eV.", "O₂ is taken as no richer than at 1000 K and 1 bar, and all else is at 0 K. With the Fermi level less than 0.49 eV above the valence-band top its energy is below zero, so it would form until it had pushed the Fermi level back. No growth is in equilibrium with so unstable a crystal. Its own atoms' chemical potentials are on average 0.16 eV higher than those that are used, and one element's may be many times that, which would shift the formation energies, but not the levels.", "Only the nearest neighbours are listed, so longer bonds may be left out. HSE06 often makes so wide a gap too narrow, by a few tenths of an eV or, in the widest, by over 2 eV, so levels may lie further from one edge or both than is given, and one just inside the true gap may be missed. The edges' error also passes into the formation energies of charged states, and of those with a shallow or localised carrier.", "The remaining notes are on the crystal's structure and ground state.", "Learned potentials relaxed some other structures of this formula and put them higher, and DFT didn't calculate them, so one may still be lower."], "on_the_method": {"known_error": "Twenty donors' levels were 0.15 eV from measured ones on average, but the seven deeper than 0.1 eV were 0.4 off and the worst 1.4; formation energies were 0.5 eV off for Schottky and Frenkel pairs, nearly all in halides, and a like calculation of neutral oxygen vacancies was 0.8 eV off."}}, "run_times": {"this_property": ["Our DFT code, r²SCAN single point, 2 runs (64 atoms): 30 s (3×3×3 k-mesh) and 2.2 min (54 k-points) on 4 vCPUs (Intel Xeon).", "Our DFT code, HSE06 single point (64 atoms, 4 k-points): 5.3 min on 32 vCPUs (Intel Xeon).", "Our DFT code, r²SCAN single point with band energies (64 atoms, 16 k-points, bands at 4 k-points): 25 s on 16 vCPUs (Intel Xeon).", "Our DFT code, r²SCAN DFPT Γ-point phonons, permittivity and Born charges with their ground state (64 atoms, 3×3×3 k-mesh, further k-points of its own for the field's response): 9.2 min on 16 vCPUs (AMD EPYC).", "pydefect, finite-size charge corrections, 20 runs: 2 to 4 s each on 4 vCPUs (AMD EPYC), summing to 45 s.", "Its runs, timed or not, include those on the perfect crystal, and any on an element, but not those behind its hull of competing phases."]}}